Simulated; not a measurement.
{"formula": "InAs", "space_group": "F-43m", "property": "point defect", "of": {"defect": "Mg on In's site"}, "method": {"name": "DD-RSH-CAM supercell at one k-point, with the atoms relaxed from where r²SCAN+rVV10 left them after a search in PBEsol, and corrected for its size, with r²SCAN+rVV10's changes of energy in a larger supercell of 128 atoms", "program": "VASP 6.6.1, with our DFT code for the band gap and the permittivities, and pydefect 0.10.1 for the correction", "known_error": "Four deep acceptors' levels were 0.4 to 1.2 eV deeper than measured; those tests had no larger supercell and no relaxation in the hybrid."}, "notes": ["Those differ slightly, which adds to the error of any difference between the runs, and can by itself fail a check.", "Charges from +1 to −1 were calculated, in a supercell of 54 atoms whose images lie 12.9 Å apart. There, at one mean-value k-point, away from Γ, VASP relaxed six defect structures with PBEsol, and then, with r²SCAN+rVV10, the best at each charge that the defect held. A relaxation stops, often at its first step in the second functional, once it is predicted to gain under 4 meV more in the first or 8 meV in the second, and that gain is counted. One that runs out of steps may have up to 50 meV left. The size correction (after Kumagai and Oba) uses a static permittivity of 14.9, from our DFT code's perturbation theory with r²SCAN. That functional gives this crystal a direct gap of only 0.15 eV, so the permittivity is a rough one, from a coarse k-mesh that avoids the points of high symmetry.", "Only the nearest neighbours are listed, so longer bonds may be left out.", "A shallow level's depth isn't the hybrid's own, since the model takes its mass and permittivity from the study in r²SCAN."], "caution": "Some of these results are doubtful; see the notes after them.", "values": {"host_band_gap_eV": 0.47, "stable_charges": [0, -1], "transition_levels": [{"charges": "0/-1", "above_valence_band_eV": 0.02, "below_conduction_band_eV": 0.45, "kind": "shallow acceptor"}]}, "structure": {"cell": {"a": 6.082}, "sites": [["In", "4a", 0, 0, 0], ["As", "4c", 0.25, 0.25, 0.25]], "relaxed_in": "r²SCAN+rVV10", "starting_structure": "a measured one from the Crystallography Open Database"}, "ground_state": {"method": "r²SCAN+rVV10", "program": "our DFT code", "energy_above_hull_meV_per_atom": 0, "magnetic_order": "none"}, "notes_on_the_results": {"notes": ["VASP then relaxed the perfect cell and two of the defect's structures in DD-RSH-CAM, on the same lattice but without dispersion forces. The perfect cell's atoms hardly moved. The valence-band top is the perfect cell's highest level, moved by r²SCAN's step from its k-point to the true top, and the gap of 0.5 eV is DD-RSH-CAM's by our DFT code. DD-RSH-CAM's share of exact exchange falls from 100% at short range to 7% at long range, which is the inverse of the crystal's electronic permittivity, and is half way between at 0.4 Å.", "With r²SCAN+rVV10, VASP also relaxed the states that are stable or nearly so in a larger supercell, of 128 atoms whose images lie 17.2 Å apart, and corrected them likewise. That changed their energies by 0.00 eV at −1. DD-RSH-CAM wasn't run in that cell, and its energies at those charges are given the same changes.", "As the Fermi level rises through the gap, the defect's charge goes from 0 to −1. (0/−1) is shallow: no deeper state of its hole was found, and a hydrogen-like model with a calculated band mass of 0.37 free-electron masses binds it by roughly 0.023 eV. No positive state was found to be stable in the gap.", "Counting from the valence-band top, the study from r²SCAN+rVV10's energies, in HSE06's gap of 0.4 eV, has (0/−1) shallow, about 0.023 eV from the valence-band top by a hydrogen-like model.", "At a charge of −1, it has 4 As at 2.57 Å, where In had 4 As at 2.63 Å.", "In DD-RSH-CAM some of the charge is in a band at a charge of 0, so that state is left out.", "The defect's own relaxation in DD-RSH-CAM gained 0.00 eV at −1.", "These further numbers aren't settled. A state at a charge of 0 isn't counted, since some of the charge is in a band. If it is counted, then by DD-RSH-CAM's own states, at 0 and −1, (0/−1) lies 0.17 eV above the valence-band top. The energy of so spread a hole depends on the cell. At its one k-point, the perfect crystal's highest filled level lies 0.09 eV below the valence-band top, and the hole gains up to 0.12 eV by exchange with itself.", "The remaining notes are on the crystal's structure and ground state.", "In r²SCAN+rVV10, a gap as narrow as this crystal's is often half the real one, or less."]}, "run_times": {"this_property": ["Our DFT code, r²SCAN DFPT permittivity and Born charges with their ground state (2 atoms, 9×9×9 k-mesh, 14×14×14 k-mesh for the density and further k-points of its own for the field's response): 18 s on 4 vCPUs (Intel Xeon).", "Our DFT code, RPA@r²SCAN dielectric matrix at one q-point with its ground state (2 atoms, 2×2×2 k-mesh, 505 empty bands, 150 eV screening cutoff): 3 s on 4 vCPUs (Intel Xeon).", "Our DFT code, DD-RSH-CAM single point (2 atoms, 7×7×7 k-mesh): 9 s on 16 vCPUs (Intel Xeon).", "Our DFT code, DD-RSH-CAM's screened stand-in single point with band energies, 2 runs (2 atoms, 7×7×7 k-mesh): 13 s (bands at 1 k-point) and 17 s (bands at 2 k-points) on 16 vCPUs (Intel Xeon).", "Our DFT code, r²SCAN single point, 2 runs (2 atoms): 2 s (6×6×6 k-mesh) and 6 s (9×9×9 k-mesh) on 4 vCPUs (AMD EPYC 9R45).", "Our DFT code, r²SCAN single point with band energies, 4 runs (2 atoms, 7×7×7 k-mesh): from 3 s (bands at 2 k-points) to 5 s (bands at 4 k-points) on 4 vCPUs, summing to 16 s.", "Our DFT code, HSE06 single point with band energies, 2 runs (2 atoms, 7×7×7 k-mesh): 5 s (bands at 1 k-point) and 17 s (bands at 2 k-points) on 16 vCPUs (AMD EPYC).", "Our DFT code, r²SCAN DFPT permittivity and Born charges with their ground state (2 atoms, 5×5×5 k-mesh): 16 s on 4 vCPUs (Intel Xeon Platinum 8488C).", "Our DFT code, r²SCAN DFPT Γ-point phonons with their ground state (2 atoms, 5×5×5 k-mesh): 31 s on 4 vCPUs (Intel Xeon Platinum 8259CL).", "pydefect, finite-size charge corrections, 7 runs: 2 to 3 s each on 4 vCPUs, summing to 16 s.", "Its runs, timed or not, include those on the perfect crystal, and the semilocal search for the defect's structures."]}}